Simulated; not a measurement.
{"formula": "K2NpBr4Cl2", "space_group": "C2/m", "property": "refractive index and optical absorption", "method": {"name": "r²SCAN+rVV10 by independent particles, moved to HSE06's gap, without excitons, local fields, phonons or spin–orbit coupling", "program": "dft", "known_error": "We have no test on magnets, and in our tests on 54 other crystals with direct gaps over 1.2 eV, it missed the refractive index measured below the gap by 3% on average."}, "notes": ["In a magnet one shift for all transitions is crude, and those within an ion's own shell, which colour many such crystals, are missing. With Np, spin–orbit coupling could lower the edge by anything from almost nothing to about 1.2 eV, and no value from this spectrum is corrected for that. If p, d or f levels of Np form a band edge, spin–orbit coupling mixes them, which can brighten a weak or forbidden transition, though not one that parity forbids, and can shrink the spread between polarisations. r²SCAN+rVV10 misplaces the f levels of Np, so the transitions from or to them are unreliable.", "Spin–orbit coupling, which is left out, splits a partly filled f shell, and may change the gap and this spectrum markedly.", "The onsets share the error of HSE06's gap. We have no test on such magnets, and in our tests on four magnetic dioxides of actinides HSE06 missed the measured gap by 0.3 eV on average.", "The remaining notes are on the crystal's structure and ground state.", "A partly filled 5f shell has several states in r²SCAN, and a calculation can end in one that is up to 0.1 eV per atom above the lowest, with another gap and another ranking of the magnetic orders.", "The ground state's moments on neptunium are the spins alone, without the orbital moments that spin–orbit coupling brings. The real moments on neptunium, and their order, may be quite different, or they may vanish.", "r²SCAN puts the filled 5f levels of neptunium too high and the empty ones too low, so the real gap may be much wider than r²SCAN's, as it was by 1.5 to 2 eV in our tests of three dioxides.", "With spin–orbit coupling a gap in r²SCAN+rVV10 is usually too narrow, so it needn't be nearer the real one than the gap without.", "r²SCAN+rVV10 can choose the wrong magnetic order, or give one to a crystal that really has none."], "structure": {"cell": {"a": 12.681, "b": 7.553, "c": 7.642, "beta": 127}, "sites": [["K", "4i", 0.2461, 0, 0.7533], ["Np", "2a", 0, 0, 0], ["Br", "8j", 0.0454, 0.2556, 0.2965], ["Cl", "4i", 0.2477, 0, 0.1636]], "relaxed_in": "r²SCAN+rVV10", "starting_structure": "a calculated one from the Alexandria database"}, "values": {"refractive_index_at_long_wavelengths": 1.77, "electronic_permittivity": 3.15, "refractive_index_at_589_nm": 1.81, "refractive_index_at_589_nm_by_polarisation": {"at 27° from a": 1.78, "nearly perpendicular to the ac plane": 1.83, "at 11° from c": 1.83}, "birefringence_at_long_wavelengths": 0.04, "birefringence_at_589_nm": 0.046, "abbe_number": 28, "onset_of_direct_absorption_at_1_per_μm_eV": 3.48, "onset_above_band_gap_eV": 0.15, "onset_of_direct_absorption_at_10_per_μm_eV": 4.42, "direct_absorption_at_589_nm_per_μm": 0, "efficiency_of_an_ideal_solar_cell_0.5_μm_thick_by_direct_absorption_percent": 0.5}, "ground_state": {"method": "r²SCAN+rVV10", "program": "dft", "energy_above_hull_meV_per_atom": 15, "magnetic_order": "antiferromagnetic"}, "notes_on_the_results": {"notes": ["Every transition is moved up by 1.57 eV, which makes the least direct gap 3.37 eV, as in HSE06. The band gap in HSE06 is 3.34 eV, and without phonons nothing is absorbed between the two.", "The transition across r²SCAN+rVV10's least direct gap is forbidden or nearly so: its Kane energy 2|p|²/m is under 0.01 eV. The first transition at that point whose mean Kane energy is 1 eV or more lies 2.89 eV higher.", "Some polarisation reaches 1 per μm at 3.43 eV, and each has done so by 4.02 eV. But they don't all reach it at once until 4.26 eV.", "Up to 10 eV, the mean ε₂, smoothed by 0.1 eV, has peaks of 1.0 at 4.5 eV, 3.5 at 6.3 eV, 1.5 at 6.9 eV and 3.1 at 7.9 eV."]}, "run_times": {"this_property": ["HSE06 single point with band energies, 2 runs (18 atoms, 18 k-points, bands at 6 k-points, spin-polarised): 8.6 to 9.3 min each on 32 vCPUs (Intel Xeon).", "PBEsol+U single point, 2 runs (18 atoms, 4 k-points, spin-polarised): 18 to 44 s each on 4 vCPUs (Intel Xeon).", "PBEsol+U single point (18 atoms, 4 k-points, spin-polarised): 44 s on 16 vCPUs (Intel Xeon).", "PBEsol+U search for the lowest filling of the orbitals (18 atoms, 4 k-points, spin-polarised, light settings): 3.5 min on 4 vCPUs (Intel Xeon).", "r²SCAN+rVV10 single point with independent-particle optics, 2 runs (18 atoms, 64 k-points, spin-polarised): 3.6 min (1 k-point for the optics, 60 empty bands) and 44 min (125 empty bands, k·p interpolation between the k-points) on 16 vCPUs (Intel Xeon).", "Together these used 23 vCPU-hours."]}}